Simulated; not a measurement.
{"formula": "C26H36N2O4", "space_group": "P-1", "property": "relaxed structure and formation energy", "method": {"name": "r²SCAN+rVV10", "program": "dft", "known_error": "On molecular and organic crystals with hydrogen in our tests, none with a Hubbard U, it put 14 formation energies 0.1 eV per atom below their measured enthalpies, and made volumes 5% too small, on average. Its competing phases and elements may have used any of our builds. Put on one zero, their energies agreed within 0.13 meV per atom in nine of ten, but about one magnetic run in fifty ended in another state."}, "notes": ["The hull is built from a list of measured and predicted phases of these elements, in the same method. Most of those were relaxed by a learned potential and then loosely by DFT, which in a few left the potential's cell as it was.", "The formation energy leaves out zero-point energy, which matters with so much hydrogen.", "The cohesive energy is relative to free atoms, and not to free molecules.", "An organic compound can lie far above the hull and still keep, since its bonds change only over high barriers.", "The groups are judged by their atoms' distances, and leave out bonds to metals.", "A label such as C1 counts that element's sites, in the structure's order.", "The formation energy is relative to graphite, H₂ molecules, O₂ molecules and N₂ molecules.", "Our list of phases has no other structure of this formula, so none was compared.", "In a crystal of molecules, the gap in r²SCAN+rVV10 was typically 35 to 45% narrower than by G₀W₀ in our tests."], "values": {"formation_energy_eV_per_atom": -0.188, "energy_above_hull_meV_per_atom": 149, "cohesive_energy_eV_per_atom": 4.68, "band_gap_eV": 2.66, "gap_is_direct": true, "least_direct_gap_eV": 2.66, "density_g_per_cm3": 1.32, "volume_Å3_per_atom": 8.15, "magnetic_order": "none", "covalent_groups_of_non_metals_per_formula_unit": {"C26H36N2O4": 1}, "dimensions_of_bonding": 0, "is_polar": false, "nearest_neighbours_Å": {"H–O": 1.03, "C–H": 1.08, "C–N": 1.28, "C–O": 1.34, "C–C": 1.38}, "neighbours": {"C1": "2 H at 1.10 Å (107° apart), 1 N at 1.45 Å and 1 C at 1.52 Å (N–C–C 109°)", "C2 and C3": "1 O at 1.34 to 1.35 Å and 2 C at 1.39 to 1.41 Å", "C4": "2 H at 1.10 Å (109° apart), 1 O at 1.43 Å and 1 C at 1.51 Å (O–C–C 107°)", "C5": "1 H at 1.10 Å, 1 N at 1.28 Å and 1 C at 1.45 Å (N–C–C 121°)", "C6": "3 C (1 at 1.40, 1 at 1.41 and 1 at 1.45 Å)", "C7, C8 and C13": "2 H at 1.10 Å (107° apart) and 2 C at 1.52 Å (C–C–C 112 to 114°)", "C9, C11 and C12": "1 H at 1.08 Å and 2 C at 1.38 to 1.40 Å (C–C–C 120 to 121°)", "C10": "3 H at 1.09 Å and 1 C at 1.51 Å", "H1, H2, H3, H4, H6, H7, H8, H9, H10, H11, H12, H13, H14, H15, H16, H17 and H18": "1 C at 1.08 to 1.10 Å", "H5": "1 O at 1.03 Å, facing 1 N at 1.57 Å (O–H···N 152°)", "O1": "2 C at 1.35 and 1.43 Å (118° apart)", "O2": "1 H at 1.03 Å and 1 C at 1.34 Å", "N": "2 C at 1.28 and 1.45 Å (121° apart)"}, "lowest_mixture_of_other_formulas": [{"formula": "CH4", "space_group": "I-43m", "share_of_atoms": 0.404, "formation_energy_eV_per_atom": -0.258, "structure_is_from": "the Materials Project"}, {"formula": "C", "share_of_atoms": 0.301}, {"formula": "NH3·H2O", "space_group": "Pbca", "share_of_atoms": 0.206, "formation_energy_eV_per_atom": -0.675}, {"formula": "H2O", "space_group": "R-3", "share_of_atoms": 0.088, "formation_energy_eV_per_atom": -1.067, "structure_is_from": "the Materials Project"}], "energy_above_that_mixture_meV_per_atom": 149}, "structure": {"cell": {"a": 6.806, "b": 6.771, "c": 12.385, "alpha": 91.41, "beta": 99.03, "gamma": 100.24}, "sites": [["C", "2i", -0.0122, 0.3181, 0.3883], ["C", "2i", 0.0663, 0.1616, 0.7923], ["C", "2i", 0.089, 0.9884, 0.8504], ["C", "2i", 0.0758, 0.2957, 0.0674], ["C", "2i", 0.2094, 0.4474, 0.691], ["C", "2i", 0.2333, 0.2713, 0.7519], ["C", "2i", 0.208, 0.2941, 0.4015], ["C", "2i", 0.2522, 0.1082, 0.46], ["C", "2i", 0.2767, 0.9305, 0.8695], ["C", "2i", 0.2893, 0.3824, 0.0529], ["C", "2i", 0.4204, 0.2071, 0.7706], ["C", "2i", 0.4426, 0.0397, 0.8293], ["C", "2i", 0.4756, 0.0944, 0.4731], ["H", "2i", 0.0274, 0.7303, 0.011], ["H", "2i", 0.0597, 0.6695, 0.5315], ["H", "2i", 0.0181, 0.3952, 0.1211], ["H", "2i", 0.1102, 0.8148, 0.6559], ["H", "2i", 0.0951, 0.6578, 0.2685], ["H", "2i", 0.1621, 0.9737, 0.4136], ["H", "2i", 0.2051, 0.1087, 0.5406], ["H", "2i", 0.2508, 0.2889, 0.3198], ["H", "2i", 0.2961, 0.8, 0.9159], ["H", "2i", 0.2957, 0.5307, 0.0198], ["H", "2i", 0.3434, 0.5294, 0.6616], ["H", "2i", 0.3024, 0.4292, 0.4459], ["H", "2i", 0.3443, 0.2857, -0.0027], ["H", "2i", 0.3904, 0.4, 0.1316], ["H", "2i", 0.4341, 0.7733, 0.478], ["H", "2i", 0.4117, 1.0067, 0.1555], ["H", "2i", 0.4773, 0.9004, 0.6077], ["H", "2i", 0.4526, 0.709, 0.2615], ["O", "2i", 0.0823, 0.108, 0.1174], ["O", "2i", 0.1144, 0.7829, 0.2232], ["N", "2i", 0.0376, 0.5043, 0.6722]], "relaxed_in": "r²SCAN+rVV10", "before_relaxation": {"source": "a measured one from the Crystallography Open Database", "space_group": "P-1", "cell": {"a": 6.905, "b": 6.91, "c": 12.981, "alpha": 90.12, "beta": 101.62, "gamma": 101.53}, "sites": [["C", "2i", 0.0039, 0.3237, 0.3857], ["C", "2i", 0.0519, 0.1573, 0.7907], ["C", "2i", 0.0779, 0.9877, 0.8479], ["C", "2i", 0.0802, 0.2918, 0.0675], ["C", "2i", 0.1857, 0.4415, 0.6922], ["C", "2i", 0.213, 0.2659, 0.7522], ["C", "2i", 0.2194, 0.2964, 0.3995], ["C", "2i", 0.2605, 0.1147, 0.4593], ["C", "2i", 0.2636, 0.9329, 0.8671], ["C", "2i", 0.2895, 0.3766, 0.0505], ["C", "2i", 0.3983, 0.2056, 0.7709], ["C", "2i", 0.4243, 0.0423, 0.8282], ["C", "2i", 0.4771, 0.0918, 0.4714], ["H", "2i", 0.0172, 0.7338, 0.0007], ["H", "2i", 0.0304, 0.6627, 0.5446], ["H", "2i", 0.0359, 0.3849, 0.1114], ["H", "2i", 0.0894, 0.7933, 0.6529], ["H", "2i", 0.109, 0.685, 0.261], ["H", "2i", 0.1698, 0.9954, 0.4215], ["H", "2i", 0.2289, 0.1243, 0.53], ["H", "2i", 0.2523, 0.2866, 0.3291], ["H", "2i", 0.2818, 0.8203, 0.9069], ["H", "2i", 0.29, 0.5031, 0.0164], ["H", "2i", 0.2966, 0.5151, 0.6666], ["H", "2i", 0.3107, 0.4152, 0.4375], ["H", "2i", 0.3298, 0.2843, 0.0055], ["H", "2i", 0.3847, 0.3977, 0.1185], ["H", "2i", 0.4331, 0.7898, 0.4895], ["H", "2i", 0.4486, 0.996, 0.1587], ["H", "2i", 0.4909, 0.9135, 0.5994], ["H", "2i", 0.4925, 0.7216, 0.2563], ["O", "2i", 0.0917, 0.1104, 0.12], ["O", "2i", 0.1314, 0.7934, 0.2244], ["N", "2i", 0.0187, 0.4985, 0.6734]]}}, "measured": ["Measured at 200 K: a = 6.905 Å, b = 6.910 Å, c = 12.981 Å, α = 90.12°, β = 101.62° and γ = 101.53° (Zeitschrift für Kristallographie - New Crystal Structures 226, 327, 2011; COD 8103157). The relaxed volume is 6.7% smaller. In the measured cell, the relaxed fractional coordinates put every atom but H within 0.17 Å of its measured place, and every H within 0.34 Å. A measured place of H is often rough, above all where it was found with X-rays, which hardly see H and put it too near the atom that it is bonded to."], "notes_on_the_results": {"notes": ["DFT reaches this structure both by itself and after a learned potential has taken the relaxation's first steps. No distortion of lower symmetry was looked for, except any that an order of spins or orbitals brings, so the crystal may be unstable against one.", "Its volume ends 7% smaller than in the measured structure from which it began. The calculation leaves out thermal and zero-point expansion.", "The strongest bonds, judged by their lengths, form separate C₂₆H₃₆O₄N₂ groups, and the shortest contact between those is H–H at 2.26 Å. Between atoms other than H it is C–O at 3.14 Å.", "No moments survive from a start with parallel spins.", "The band gap is direct, at the zone-boundary point k = (0.5, −0.5, 0). Here k is in the reciprocal axes of the conventional cell."]}, "run_times": {"relaxation_and_ground_state": ["The learned potential PET-MAD, first guess at the structure, which DFT may not use (68 atoms): 28 s on 4 vCPUs (Intel Xeon).", "r²SCAN+rVV10 single point, 2 runs (68 atoms, 18 k-points, spin-polarised): 12 to 14 s each on 16 vCPUs (AMD EPYC).", "r²SCAN+rVV10 relaxation, 5 runs (68 atoms): from 11 s (18 k-points, 2 steps) to 37 s (18 k-points, 17 steps) on 16 vCPUs (AMD EPYC), summing to 1.9 min.", "r²SCAN+rVV10 single point with band energies, 3 runs (68 atoms, 18 k-points): from 9 s (bands at 15 k-points) to 23 s (bands at 105 k-points) on 16 vCPUs (AMD EPYC), summing to 46 s.", "Together these used 51 vCPU-minutes."]}}